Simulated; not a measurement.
{"fragment": "Co(CH3N(CH3)CH2CHN(CH3)CH3)Cl", "formula": "CoC6H15N2Cl", "face": "Co(0001)", "about": "Part of a network of reactions for the thermal atomic layer deposition of Co on itself. The slab was cut from the crystal at rev-vdW-DF2's lattice (a = 2.478, c = 4.003 Å), and is 6.0 Å thick, with its lowest 50% of atoms held. It's a magnet in rev-vdW-DF2, with up to 1.7 μB on an atom, and the learned potentials that proposed its structures take no spin. In rev-vdW-DF2's tests of this slab with Cl, CO and an adatom, a finer k-mesh than the energies' moved an energy of adsorption by up to 0.02 eV (1.2%), a wider cell (where the site was the same) by 0.01 eV (0.7%), and more held layers by 0.02 eV (0.9%), where the percentages are of those energies' mean size. r²SCAN+rVV10 makes the clean slab a stronger magnet than rev-vdW-DF2 does (1.80 μB an atom against 1.67), and can stand apart on it: counted from CH₄ and H₂, it puts a C atom 0.67 eV higher, against at most 0.13 on the pure metals without spin.", "method": "Plane-wave PAW DFT. rev-vdW-DF2 made the structures and vibrations, from starts that learned potentials proposed, and r²SCAN+rVV10, optB88-vdW and RPBE are single points on those structures. optB88-vdW is close kin to rev-vdW-DF2, so their agreement shows little, and RPBE has no dispersion, so it binds large fragments too weakly. A star marks what is adsorbed. Each fragment is alone in its cell on a clean face, where a film that grows is crowded and rough. Energies are electronic, with no zero-point energy unless they say so. The slab is Co100, with its lowest 50 atoms held, in a cell of 1.33 nm² by 25 Å, with a dipole correction. Its k-mesh is 2×2 shifted for structures and 2×2 shifted for energies, which are extrapolated from a Gaussian smearing of 0.2 eV. Each energy had a search for lower electronic states. rev-vdW-DF2's also tested for a magnet, and the other methods have spin only where it found one. Free molecules and solids were relaxed in rev-vdW-DF2 too, in cells and meshes of their own, and each method has one cutoff for them and the slab. Atoms count as bonded within 1.22 times the sum of their covalent radii plus 0.1 Å, and hollows of different stacking aren't told apart. Wavenumbers are with the slab held still, so by the reduced mass the stretch of a bond to one of its atoms is too low, by up to about half where that atom is much the lighter.", "search": "The learned potential PET-MAD relaxed 112 starts, which were made by docking it at random sites. It then tried 96 changes to the lowest. Another learned potential relaxed 144 more starts. DFT relaxed 4 of the proposed structures.", "known_errors": ["Against 9 binding energies of H, O and small molecules on Ru, Rh and Ir, derived from measurements, the mean absolute error was 0.33 eV (29% of the mean size) in rev-vdW-DF2, 0.49 (43%) in r²SCAN+rVV10, 0.33 (29%) in optB88-vdW and 0.29 (25%) in RPBE. In rev-vdW-DF2, all of them were too strong. RPBE's error is mostly that of NH₃ and two alkanes, which it binds too weakly or not at all. In rev-vdW-DF2, 7 differences between them of over 0.2 eV (0.61 on average) were 25% off, and 100% had the right sign. So rev-vdW-DF2 missed our pass mark (0.2 eV and 25%, with differences under 50% off and 85% right in sign). Trends between faces are barely tested. No measured case had a halogen, a precursor or a large ligand, or was on Mo or a compound.", "In all 26 whole reactions that were checked against tabulated enthalpies (of metal halides, carbonyls and RuO₄), all four methods put the way from the gaseous precursor to the film too far uphill, by a mean 1.6 to 1.9 eV a molecule (47% to 57% of the mean size). Their spread doesn't show this error, and how it's shared among the steps is unknown.", "A random 75 early fragments were searched again, about three times as hard and from another seed. In rev-vdW-DF2 that found a state over 0.1 eV lower (3% of a mean formation energy) in 6 of them, by at most 0.8 eV. The larger ones among them had had about 50 to 65 starts on PET-MAD, where later ones have 112."], "first_starts_that_became_something_else_on_PET-MAD": {"Co(CH3N(CH3)CH2CN(CH3)CH3)Cl* + H*": 35, "Co(CH3N(CH3)CH2CHN(CH3)CH3)* + Cl*": 26, "Co(CH3N(CH3)CH2CHN(CH2)CH3)* + Cl* + H*": 1, "Co(CH3N(CH3)CH2CHN(CH)CH3)Cl* + 2 H*": 1, "others": 1}, "formation_energy_eV": {"reaction": "Co(solid) + 6 CH4(g) + 2 NH3(g) + HCl(g) → Co(CH3N(CH3)CH2CHN(CH3)CH3)Cl* + 8 H2(g)", "rev-vdW-DF2": 4.16, "r²SCAN+rVV10": 4.31, "optB88-vdW": 3.97, "RPBE": 7.87, "range": "3.90 eV, 77% of their mean size (0.34 eV without RPBE)", "signs": "agree"}, "in_rev-vdW-DF2": {"bonded": "Co to 4 Co; N to 1 Co; C to 2 Co; H to 1 Co; Cl to 1 Co", "bonds_to_the_slab_Å": {"Co1–Co(s)": [2.2, 2.25, 2.58, 2.7], "N6–Co(s)": [2.1], "C11–Co(s)": [2.04, 2.36], "H12–Co(s)": [1.82], "Cl25–Co(s)": [2.35]}, "own_bonds_Å": {"C2–N6": 1.48, "N6–C7": 1.47, "N6–C11": 1.5, "C11–H12": 1.15, "C11–C13": 1.54, "Co1–N16": 2.07, "C13–N16": 1.5, "N16–C17": 1.48, "N16–C21": 1.49, "Co1–Cl25": 2.27}, "bader_charge_e": -0.34, "bader_charges_e": {"Co1": 0.42, "C2": 0.29, "N6": -0.94, "C7": 0.3, "C11": 0.05, "C13": 0.28, "N16": -0.94, "C17": 0.29, "C21": 0.28, "Cl25": -0.57}, "work_function_eV": {"clean": 5.22, "with_it": 3.77}, "d_band_centre_of_the_bonded_atoms_when_clean_eV": -1.39, "moment_of_the_cell_μB": {"clean": 165.6, "with_it": 166.63}, "largest_move_of_a_slab_atom_Å": 0.21, "wavenumbers_cm-1": "41 61 71 91 120 125 149 154 159 183 191 211 220 243 260 267 279 289 310 331 377 428 448 460 475 549 595 720 805 891 925 945 991 1004 1006 1070 1077 1096 1140 1147 1155 1199 1206 1250 1268 1351 1368 1372 1387 1393 1397 1411 1422 1426 1430 1434 1438 1448 1449 1468 2417 2853 2880 2883 2895 2900 2950 2957 2964 2996 2999 3011 3023 3041 3074", "poses_and_their_eV_above_it_on_the_structures_mesh": [["Co to 4 Co; N to 1 Co; C to 2 Co; H to 1 Co; Cl to 1 Co", 0.0], ["Co to 3 Co; N to 1 Co; C to 1 Co; H to 1 Co; Cl to 1 Co", 0.06]], "structure_Å": "Co1 0.00 0.00 1.74; C2 -4.28 3.35 2.93; H3 -5.18 2.94 2.45; H4 -4.23 2.97 3.97; H5 -4.35 4.44 2.95; N6 -3.07 2.96 2.17; C7 -1.90 3.55 2.84; H8 -1.95 4.64 2.74; H9 -0.98 3.19 2.36; H10 -1.90 3.29 3.91; C11 -2.99 1.48 1.91; H12 -4.10 1.22 1.81; C13 -2.67 0.53 3.08; H14 -3.09 0.92 4.03; H15 -3.24 -0.38 2.83; N16 -1.27 0.05 3.36; C17 -0.58 0.87 4.38; H18 -1.21 0.99 5.28; H19 0.36 0.37 4.66; H20 -0.33 1.86 3.98; C21 -1.37 -1.34 3.88; H22 -1.82 -1.98 3.11; H23 -1.98 -1.37 4.79; H24 -0.36 -1.71 4.10; Cl25 1.97 -0.84 2.50; Co(s) -1.91 1.16 0.21; Co(s) -0.74 -1.03 -0.06; Co(s) 0.57 1.27 -0.03; Co(s) 1.80 -0.95 0.16; Co(s) -3.14 3.37 0.11; Co(s) -4.36 1.16 0.01"}, "run_times": ["a search for a fragment's poses with the learned potential PET-MAD (125 atoms): 2,748 s on 16 vCPUs (Intel Xeon).", "relaxations with a learned potential, and not DFT (125 atoms): 37 s on one shared H100.", "rev-vdW-DF2 relaxation of a slab, 5 runs (100 to 125 atoms): 225 to 2,567 s each on 16 vCPUs (AMD EPYC, Intel Xeon).", "rev-vdW-DF2 single point on a slab, with a search for lower electronic states, 4 runs (100 to 125 atoms): 444 to 685 s each on 16 vCPUs (AMD EPYC, Intel Xeon).", "r²SCAN+rVV10 single point on a slab, with a search for lower electronic states, 2 runs (100 to 125 atoms): 836 to 845 s each on 16 vCPUs (Intel Xeon).", "optB88-vdW single point on a slab, with a search for lower electronic states, 2 runs (100 to 125 atoms): 289 to 524 s each on 16 vCPUs (AMD EPYC).", "RPBE single point on a slab, with a search for lower electronic states, 2 runs (100 to 125 atoms): 297 to 404 s each on 16 vCPUs (AMD EPYC).", "rev-vdW-DF2 force constants of an adsorbate by finite differences in the DFT code, 5 runs (125 atoms): 1,985 to 5,055 s each on 16 vCPUs (AMD EPYC, Intel Xeon)."]}